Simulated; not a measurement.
{"formula": "Zn2Ga4Sn", "space_group": "C2/m", "property": "electric field gradients and quadrupole couplings", "method": {"name": "r²SCAN", "program": "dft", "known_error": "In our tests on 74 crystals, 83 quadrupole couplings of various elements lay typically 10% from the measured ones, and within 25% four times in five, though small ones can be far off."}, "notes": ["The gradients are for atoms at rest. Vzz is the tensor's principal value of largest size. A coupling is the size of eQVzz/h, for the isotope's tabulated quadrupole moment Q (Stone, IAEA, INDC(NDS)-0833, 2021).", "Spin–orbit coupling is left out, which can move the gradients at and beside Sn. In our tests it moved some heavy elements' by next to nothing, and Bi's in Bi₂Se₃ by over half.", "The remaining notes are on the crystal's structure and ground state.", "r²SCAN puts grey tin, the reference for Sn, about 0.1 eV per atom too far below white tin, the metal (against the real difference in Mehl et al., arXiv:2010.07168). So a metal's formation energy can be about 0.1 eV too high for each Sn atom, as our fit to measured intermetallics also finds, with a wide scatter. That changes its energy above the hull only where elemental Sn is a competing phase."], "caution": "Some of these results are doubtful; see the notes after them.", "values": {"sites": {"Zn": {"Vzz_1e21_V_per_m2": -5.05, "asymmetry": 0.04, "isotope": "67Zn", "quadrupole_coupling_size_MHz": 14.9, "highest_NQR_line_MHz": 4.47}, "Ga": {"Vzz_1e21_V_per_m2": 4.45, "asymmetry": 0.06, "Vzz_axis": "at 90° to its shortest bond (to Ga)", "isotope": "69Ga", "quadrupole_coupling_size_MHz": 18.4, "highest_NQR_line_MHz": 9.21}, "Sn": {"Vzz_1e21_V_per_m2": -3.67, "asymmetry": 0.9}}}, "structure": {"cell": {"a": 9.313, "b": 6.604, "c": 4.932, "beta": 121.64}, "sites": [["Zn", "4i", 0.4898, 0, 0.2406], ["Ga", "8j", 0.2032, 0.197, 0.7014], ["Sn", "2a", 0, 0, 0]], "relaxed_in": "r²SCAN", "starting_structure": "a calculated one from the Alexandria database"}, "ground_state": {"method": "r²SCAN", "program": "dft", "energy_above_hull_meV_per_atom": 129, "magnetic_order": "none"}, "notes_on_the_results": {"notes": ["Among the atoms of Ga, Vzz lies along 2 different directions.", "By Löwdin's projections, Ga's p orbital along the axis of Vzz holds 0.75 electrons, and the two across it 0.76 each on average. These counts move charge from anions to cations, so they compare only between sites with like neighbours, and to about 0.03 electron. In our tests an imbalance of under 0.2 electron followed the gradient poorly.", "At Zn and Sn, a coarser mesh of k-points may change the gradient by up to a quarter, or by 0.04 × 10²¹ V/m² where it is small.", "Where the asymmetry is near 1, Vzz's sign and axis say little."]}, "run_times": {"this_property": ["r²SCAN single point with electric field gradients, 2 runs (7 atoms): 15 s (1,573 k-points) and 30 s (3,213 k-points) on 16 vCPUs (AMD EPYC).", "r²SCAN single point (7 atoms, 720 k-points): 12 s on 16 vCPUs (AMD EPYC).", "Together these used 15 vCPU-minutes."]}}